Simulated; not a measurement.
{"formula": "La2Ni3", "space_group": "Cmce", "property": "electric field gradients and quadrupole couplings", "method": {"name": "r²SCAN", "program": "our DFT code", "known_error": "In our tests on 74 crystals, 83 quadrupole couplings of various elements lay typically 10% from the measured ones, and within 25% four times in five, though small ones can be far off."}, "notes": ["The gradients are for atoms at rest. Vzz is the tensor's principal value of largest size. A coupling is the size of eQVzz/h, for the isotope's tabulated quadrupole moment Q (Stone, IAEA, INDC(NDS)-0833, 2021). A site's number counts its element's sites in the structure's order."], "caution": "Some of these results are doubtful; see the notes after them.", "values": {"sites": {"La": {"Vzz_1e21_V_per_m2": 8.74, "asymmetry": 0.32, "Vzz_axis": "along a", "isotope": "139La", "quadrupole_coupling_size_MHz": 43.5, "highest_NQR_line_MHz": 9.23}, "Ni1": {"Vzz_1e21_V_per_m2": -4.54, "asymmetry": 0.06, "isotope": "61Ni", "quadrupole_coupling_size_MHz": 17.8, "highest_NQR_line_MHz": 8.89}, "Ni2": {"Vzz_1e21_V_per_m2": -4.76, "asymmetry": 0.74, "isotope": "61Ni", "quadrupole_coupling_size_MHz": 18.6, "highest_NQR_line_MHz": 10.1}}}, "structure": {"cell": {"a": 4.962, "b": 9.614, "c": 7.947}, "sites": [["La", "8f", 0, 0.154, 0.4052], ["Ni", "4a", 0, 0, 0], ["Ni", "8e", 0.25, 0.4114, 0.25]], "relaxed_in": "r²SCAN", "starting_structure": "a measured one from the Crystallography Open Database"}, "ground_state": {"method": "r²SCAN", "program": "our DFT code", "energy_above_hull_meV_per_atom": 3, "magnetic_order": "none"}, "notes_on_the_results": {"notes": ["The gradient at Ni1 and Ni2 is less sure than the known error says. In our repeats of gradients over 0.3 × 10²¹ V/m² that passed our other checks, our DFT code's and VASP's sizes differed by over a quarter at 17 of 48 sites of Ni and 12 of 44 of Ir, against 4% of all others.", "At Ni1 and Ni2, a coarser mesh of k-points may change the gradient by up to a quarter, or by 0.04 × 10²¹ V/m² where it is small."]}, "run_times": {"this_property": ["Our DFT code, r²SCAN single point with electric field gradients, 2 runs (10 atoms): 20 s (1,120 k-points) and 33 s (2,560 k-points) on 16 vCPUs (AMD EPYC)."]}}